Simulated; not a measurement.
{"formula": "Li2AgUSe4", "space_group": "P2/m", "property": "orbital make-up of the electronic states", "method": {"name": "r²SCAN, with Löwdin's projections of the states", "program": "our DFT code", "known_error": "In our tests on 61 crystals, our DFT code and VASP agreed within 0.05 eV on a centre and 1 point on a share nine times in ten, but another choice of orbitals often changes a share by 10 to 60% of itself, and typically moves a centre by 0.1 eV, or by 0.3 for an early metal's d and 0.7 for a metal's p."}, "notes": ["Our DFT code projects the states on free atoms' orbitals, made orthogonal by Löwdin's method, and our own script averages over energy, so counts and shares are approximate.", "A shell's centre is the mean energy of the middle 80% of its filled states, over all its element's atoms, and its marks are the means around their 10% and 90% points. Its count includes its share of the bonds, so a formally empty shell has one too.", "Energies are from the Fermi level, and states are counted down to −12 eV, or −17 for U 6d and Se 4p. A shell may have gaps between its marks, so its centre is a mean and needn't be a level. Weight in a distant band can pull a mark far out, and the centre too.", "In reality the 5f states of U are much changed by spin–orbit coupling and by correlation, which are left out, so their figures are only a rough guide.", "Densities of states are of both spins, and are converged to about 5%, except beside narrow peaks and in dips. Those at the Fermi level are averaged over about 0.1 eV, so beside a steep edge they take in its tail.", "The rest of the states lies in shells that aren't named, such as most elements' outer s, or in no orbital, as between the atoms. Most metals' empty p shells aren't projected on, so their neighbours' counts and shares take in part of that weight.", "The d shell of U is wide enough to take in part of the neighbours' states, so its weight in the filled states and at the Fermi level can be too high.", "These states are calculated without spin–orbit coupling, which would split Se 4p.", "The remaining notes are on the crystal's structure and ground state.", "A partly filled 5f shell has several states in r²SCAN, and a calculation can end in one that is up to 0.1 eV per atom above the lowest, with another gap and another ranking of the magnetic orders.", "The ground state's moments on uranium are the spins alone, without the orbital moments that spin–orbit coupling brings. The real moments on uranium, and their order, may be quite different, or they may vanish.", "r²SCAN puts the filled 5f levels of uranium too high and the empty ones too low, which can close a gap.", "r²SCAN can give a metal moments that are too large, or that the real one lacks, and can choose the wrong order."], "caution": "The crystal's structure or ground state is in some doubt; see the notes after the results.", "structure": {"cell": {"a": 6.576, "b": 4.106, "c": 6.86, "beta": 107.55}, "sites": [["Li", "1a", 0, 0, 0], ["Li", "1e", 0.5, 0.5, 0], ["Ag", "1f", 0, 0.5, 0.5], ["U", "1g", 0.5, 0, 0.5], ["Se", "2m", 0.2586, 0, 0.7581], ["Se", "2n", 0.2531, 0.5, 0.2519]], "relaxed_in": "r²SCAN", "starting_structure": "a calculated one from the Alexandria database"}, "values": {"filled_shells": {"Ag 4d": {"electrons_per_atom": 9.8, "centre_eV": -3.69, "lower_mark_eV": -4.5, "upper_mark_eV": -2.0}, "U 6d": {"electrons_per_atom": 2.5, "centre_eV": null, "lower_mark_eV": null, "upper_mark_eV": -1.7}, "U 5f": {"electrons_per_atom": 2.9, "centre_eV": -0.96, "lower_mark_eV": -2.4, "upper_mark_eV": -0.2}, "Se 4p": {"electrons_per_atom": 4.7, "centre_eV": -2.51, "lower_mark_eV": -4.3, "upper_mark_eV": -0.8}}, "states_at_the_fermi_level_per_eV_per_atom": 0.42, "mean_states_per_eV_per_atom_in_ranges_from_the_fermi_level": {"−1.5 to 0 eV": 0.63, "−0.3 to 0 eV": 0.5, "0 to 0.3 eV": 0.27, "0 to 1.5 eV": 0.44}, "shares_at_the_fermi_level_percent": {"Se 4p": 47, "U 5f": 38, "Ag 4d": 10, "U 6d": 3, "the rest": 2}, "states_at_the_fermi_level_per_eV_per_atom_of_its_element": {"Ag 4d": 0.33, "U 6d": 0.1, "U 5f": 1.3, "Se 4p": 0.39}}, "ground_state": {"method": "r²SCAN", "program": "our DFT code", "energy_above_hull_meV_per_atom": 35, "magnetic_order": "antiferromagnetic", "kind_of_order_is_decided_in_this_method": false}, "notes_on_the_results": {"notes": ["Part of U 6d lies far down, among the s bands, which pull its lower mark down to −12.7 eV, and can pull its centre too, which comes out at −4.49 eV, so neither is given as a value.", "Within 1.5 eV of the Fermi level the density of states, per eV and atom and averaged over about 0.1 eV, is highest (1.59) at the upper end of that range. Within 1.5 eV of the Fermi level it is lowest (0.058) at +0.50 eV.", "The remaining notes are on the crystal's structure and ground state.", "The magnetic order is undecided, since the lowest states are too close to rank with confidence."]}, "run_times": {"this_property": ["Our DFT code, r²SCAN single point with density of states (16 atoms, 162 k-points, 800-point k-mesh for the density of states, spin-polarised): 1.9 min on 16 vCPUs (Intel Xeon)."]}}